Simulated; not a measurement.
{"formula": "TbPO4", "space_group": "I4_1/amd", "property": "point defect", "of": {"defect": "Y on Tb's site"}, "method": {"name": "r²SCAN supercell at one k-point, searched from several starting structures in PBEsol, corrected for its size, and set against HSE06's band edges", "program": "VASP 6.6.1, with our DFT code for the band edges and the permittivity, and pydefect 0.10.1 for the correction"}, "notes": ["Charges from +2 to −2 were calculated, in a supercell of 72 atoms whose images lie 9.8 Å apart. There, at one mean-value k-point, away from Γ, VASP relaxed 16 defect structures with PBEsol, and then, with r²SCAN, the best at each charge that the defect held. A relaxation stops, often at its first step in the second functional, once it is predicted to gain under 4 meV more in the first or 8 meV in the second, and that gain is counted. One that runs out of steps may have up to 50 meV left. The size correction (after Kumagai and Oba) uses a static permittivity of 8.1 to 9.1 by axis.", "Aligned by the mean electrostatic potential, HSE06's valence-band top lies 0.82 eV below r²SCAN's, and its conduction-band bottom 0.34 eV above r²SCAN's, whose gap is 6.72 eV with the supercell's settings. The 4f electrons of Tb are held in the core, so any band edge, level or trapping that they would bring is left out. Unless it is said below, a deep level stays put while those edges move, so its depth changes by that edge's shift.", "The competing phases have Tb only as trivalent, so a real phase with another valence could raise the defect's least cost.", "A real Tb ion may take a hole itself, and turn tetravalent, so a state or level that has holes on other atoms may not be real.", "An electron that might trap itself beside it wasn't sought. This Y has its usual valence at a charge of 0, so at −2 the last electrons may be trapped on the host's atoms beside it. Only the nearest neighbours are listed, so longer bonds may be left out. HSE06 often makes so wide a gap too narrow, by a few tenths of an eV or, in the widest, by over 2 eV, so levels may lie further from one edge or both than is given, and one just inside the true gap may be missed. The edges' error also passes into the formation energies of charged states, and of those with a shallow or localised carrier.", "The remaining notes are on the crystal's structure and ground state.", "Tb is calculated as trivalent, with its 4f electrons held in the core, so their moment and levels are left out. Its PAW file is pslibrary's, regenerated with an added f projector that was set by agreement with VASP.", "Tb's filled 4f level can really lie above the anions' bands, and narrow the gap greatly.", "The gap in r²SCAN is usually too narrow, unless a real 4f level lies inside it."], "caution": "Some of these results are doubtful; see the notes after them.", "structure": {"origin_choice": 2, "cell": {"a": 6.925, "c": 6.044}, "sites": [["Tb", "4a", 0, 0.75, 0.125], ["P", "4b", 0, 0.25, 0.375], ["O", "16h", 0, 0.0757, 0.2164]], "relaxed_in": "r²SCAN", "starting_structure": "a measured one from the Crystallography Open Database"}, "values": {"host_band_gap_eV": 7.88, "stable_charges": [0], "further_charges_may_be_stable": true, "transition_levels": [], "formation_energy_with_fermi_level_at_valence_band_top_eV": {"0": -0.05}, "formation_energy_with_fermi_level_in_mid_gap_eV": -0.05, "growth_for_these_energies": {"favours_the_defect": "most", "chemical_potentials_from_elements_at_0_K_eV": {"Y": -8.03, "Tb": -8.11}, "in_equilibrium_with": ["solid YPO₄ from the Materials Project"]}}, "ground_state": {"method": "r²SCAN", "program": "our DFT code", "energy_above_hull_meV_per_atom": 0, "magnetic_order_without_4f_moments": "none"}, "notes_on_the_results": {"notes": ["At a charge of 0, it has 8 O at 2.32 to 2.39 Å, where Tb had 8 O at 2.32 to 2.39 Å. At a charge of −2, it has 8 O at 2.15 to 2.43 Å, where Tb had 8 O at 2.32 to 2.39 Å, and 2 O atoms have moved 0.6 to 0.7 Å off their sites. At a charge of +1 the defect has the localised hole. 64% of its orbital is on one O, with 23% in all on two more O nearby. The first O's bond to P, of 1.54 Å, lengthens by 0.05 Å, its bond to Y, of 2.32 Å, lengthens by 0.17 Å, and its bond to Tb, of 2.39 Å, lengthens by 0.16 Å.", "The following capture's numbers are only for information, and aren't settled, since the energy of one of its two charges isn't. At a charge of +1 the defect can capture an electron from the conduction-band bottom, which frees 7.34 eV. The atoms then move, by 2.6 amu^½ Å in mass-weighted distance, and give 1.13 eV to phonons, so the emission peaks at 6.21 eV. Of that relaxation, 0.37 eV is the correction for the cell's size, mostly for the ions' polarisation beyond it. The motion and its forces are only those within the cell. By the forces that set off that motion, the phonons' mean energy is 76 meV, and so the Huang–Rhys factor is 15. That makes the band 0.69 eV wide at half its height in the cold, and 0.73 eV at 300 K. The two states' parabolas cross 8.5 eV up, which is the classical barrier to capture without light. Any error in HSE06's gap passes into these energies.", "At a charge of −2, but for the move of the conduction-band bottom to HSE06's, electrons are bound hardly more deeply than in the perfect crystal, if at all, and may lie on the host. So that charge isn't counted. A hole traps itself beside it by 0.54 eV, and in the perfect crystal by 0.53 eV, so the defect hardly binds it, and the energy and levels at a charge of +1 aren't counted. Whether a charge more negative than 0 is stable isn't known, since that turns on an energy that this method can't give.", "These numbers aren't settled, and are only for information. With the Fermi level at the valence-band top, the formation energy came out at −0.59 eV at a charge of +1, 7.63 eV at −1 and 14.04 eV at −2. A localised carrier's energy is from an orbital of the distorted cell without it, and moves with its band edge from r²SCAN to HSE06. Counted from the valence-band top, the runs put the level (+1/0) at 0.54 eV and the level (0/−2) at 7.04 eV.", "O₂ is taken as no richer than at 1000 K and 1 bar, and all else is at 0 K. When neutral it costs about nothing, so it mixes freely with the host.", "The remaining notes are on the crystal's structure and ground state.", "Only estimates put some other structures of this formula higher, so one may still be lower. They rest partly on a stored DFT result in VASP's r²SCAN, shifted by a fit to the scale of our DFT code's r²SCAN, and partly on a structure that a learned potential relaxed, and DFT didn't."], "on_the_method": {"known_error": "This sort of defect wasn't checked systematically, but donors' levels deeper than 0.1 eV were 0.4 eV from measured ones on average, and anion vacancies' 0.6 eV; formation energies were 0.5 eV off for Schottky and Frenkel pairs, nearly all in halides, and a like calculation of neutral oxygen vacancies was 0.8 eV off."}}, "run_times": {"this_property": ["Our DFT code, r²SCAN single point (12 atoms, 4×4×4 k-mesh): 8 s on 4 vCPUs (Intel Xeon).", "Our DFT code, HSE06 single point with band energies (12 atoms, 32 k-points, bands at 2 k-points): 18 s on 16 vCPUs (Intel Xeon).", "Our DFT code, r²SCAN single point with band energies (12 atoms, 5×5×5 k-mesh, bands at 4 k-points): 9 s on 4 vCPUs (Intel Xeon).", "Our DFT code, r²SCAN DFPT Γ-point phonons, permittivity and Born charges with their ground state (12 atoms, 4×4×4 k-mesh): 43 s on 16 vCPUs (AMD EPYC).", "pydefect, finite-size charge corrections, 20 runs: 2 to 3 s each on 4 vCPUs, summing to 45 s.", "Its runs, timed or not, include those on the perfect crystal, and any on an element, but not those behind its hull of competing phases."]}}